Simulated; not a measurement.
{"formula": "AgPbAsS3", "space_group": "P2_1/c", "property": "band gap", "method": {"name": "HSE06, without phonons or spin–orbit coupling, but for the values that name the coupling", "program": "dft", "known_error": "In our tests on 56 compounds of Tl, Pb or Bi, HSE06 without spin–orbit coupling missed the measured gap by 0.5 eV on average, and was usually too wide."}, "notes": ["HSE06's band edges were sought on its k-mesh, at points where the ground state's bands lie at or near their edges, and where its own levels pointed to a narrower gap. So a place that symmetry doesn't fix is usually taken from those bands, and is only rough.", "The change that spin–orbit coupling makes to the gap is from HSE06 made self-consistent with it.", "HSE06's band edges weren't searched for again with the coupling, so its gap with that may really be narrower.", "In our tests on 16 gaps under 4 eV, HSE06 with the coupling was 0.2 eV narrower than measured on average, and it can be 1 eV narrower in an ionic crystal.", "Coordinates of k are in the reciprocal axes of the conventional cell."], "caution": "The crystal's structure or ground state is in some doubt; see the notes after the results.", "values": {"band_gap_eV": 2.09, "gap_type": "direct", "valence_top_at": "near k = (0.42, 0.04, −0.3)", "conduction_bottom_at": "near k = (0.42, 0.04, −0.3)", "least_direct_gap_eV": 2.09, "band_gap_with_spin_orbit_eV": 1.84, "gap_type_with_spin_orbit": "indirect, but nearly direct", "least_direct_gap_with_spin_orbit_eV": 1.86}, "structure": {"cell": {"a": 6.045, "b": 12.667, "c": 7.417, "beta": 90.12}, "sites": [["Ag", "4e", 0.1931, 0.2367, 0.3909], ["Pb", "4e", 0.2581, 0.5877, 0.3393], ["As", "4e", 0.2729, 0.5937, 0.8488], ["S", "4e", 0.0958, 0.1277, 0.6556], ["S", "4e", 0.2794, 0.0497, 0.1636], ["S", "4e", 0.381, 0.7159, 0.6434]], "relaxed_in": "r²SCAN", "starting_structure": "a measured one from the Crystallography Open Database"}, "ground_state": {"method": "r²SCAN", "program": "dft", "energy_above_hull_meV_per_atom": 0, "band_gap_eV": 1.58, "band_gap_with_spin_orbit_eV": 1.38, "magnetic_order": "none"}, "notes_on_the_results": {"notes": ["The remaining notes are on the crystal's structure and ground state.", "The ground state's band edges weren't searched for again with spin–orbit coupling, so its gap with that may be too wide."]}, "run_times": {"this_property": ["HSE06 single point with band energies (24 atoms, 18 k-points, bands at 8 k-points): 37 s on 32 vCPUs (AMD EPYC).", "HSE06 single point with band energies (24 atoms, 8 k-points, bands at 2 k-points): 25 s on 16 vCPUs (AMD EPYC).", "HSE06+SOC single point with band energies (24 atoms, 8 k-points, bands at 2 k-points): 2.0 min on 32 vCPUs (AMD EPYC).", "Together these used 90 vCPU-minutes."]}}